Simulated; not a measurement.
{"formula": "RbGeCl3", "space_group": "P2_1/m", "property": "electric field gradients and quadrupole couplings", "method": {"name": "r²SCAN+rVV10", "program": "dft", "known_error": "In our tests on 74 crystals, 83 quadrupole couplings of various elements lay typically 10% from the measured ones, and within 25% four times in five, though small ones can be far off."}, "notes": ["The gradients are for atoms at rest. Vzz is the tensor's principal value of largest size. A coupling is the size of eQVzz/h, for the isotope's tabulated quadrupole moment Q (Stone, IAEA, INDC(NDS)-0833, 2021). A site's number counts its element's sites in the structure's order.", "The remaining notes are on the crystal's structure and ground state.", "The gap of a halide in r²SCAN+rVV10 is typically 25 to 35% too narrow, by our tests."], "structure": {"cell": {"a": 5.759, "b": 6.874, "c": 7.743, "beta": 105.28}, "sites": [["Rb", "2e", 0.177, 0.25, 0.2901], ["Ge", "2e", 0.4235, 0.25, 0.8811], ["Cl", "2e", 0.8239, 0.25, 0.8679], ["Cl", "4f", 0.3078, 0.0022, 0.6745]], "relaxed_in": "r²SCAN+rVV10", "starting_structure": "a measured one from the Crystallography Open Database"}, "values": {"sites": {"Rb": {"Vzz_1e21_V_per_m2": -1.29, "asymmetry": 0.09, "isotope": "87Rb", "quadrupole_coupling_size_MHz": 4.17, "highest_NQR_line_MHz": 2.09}, "Ge": {"Vzz_1e21_V_per_m2": -11.4, "asymmetry": 0.09, "isotope": "73Ge", "quadrupole_coupling_size_MHz": 54.3, "highest_NQR_line_MHz": 9.04}, "Cl1": {"Vzz_1e21_V_per_m2": 14.4, "asymmetry": 0.13, "Vzz_axis": "along a (towards a neighbouring Ge)", "isotope": "35Cl", "quadrupole_coupling_size_MHz": 28.5, "highest_NQR_line_MHz": 14.3}, "Cl2": {"Vzz_1e21_V_per_m2": 14.4, "asymmetry": 0.04, "Vzz_axis": "towards a neighbouring Ge", "isotope": "35Cl", "quadrupole_coupling_size_MHz": 28.3, "highest_NQR_line_MHz": 14.2}}}, "ground_state": {"method": "r²SCAN+rVV10", "program": "dft", "energy_above_hull_meV_per_atom": 0, "magnetic_order": "none"}, "notes_on_the_results": {"notes": ["By Löwdin's projections, Cl1's p orbital along the axis of Vzz holds 1.62 electrons, and the two across it 1.93 each on average; Cl2's p orbital along the axis of Vzz holds 1.62 electrons, and the two across it 1.93 each on average. These counts move charge from anions to cations, so they compare only between sites with like neighbours, and to about 0.03 electron. In our tests such counts followed large changes of a gradient, but not always those of about 10%."]}, "run_times": {"this_property": ["r²SCAN+rVV10 single point with electric field gradients (10 atoms, 150 k-points): 7 s on 16 vCPUs (AMD EPYC).", "r²SCAN+rVV10 single point (10 atoms, 150 k-points): 9 s on 16 vCPUs (AMD EPYC).", "Together these used 4.3 vCPU-minutes."]}}